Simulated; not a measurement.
{"formula": "Ag3Te2", "space_group": "Ibam", "property": "electric field gradients and quadrupole couplings", "method": {"name": "r²SCAN", "program": "dft", "known_error": "In our tests on 74 crystals, 83 quadrupole couplings of various elements lay typically 10% from the measured ones, and within 25% four times in five, though small ones can be far off."}, "notes": ["The gradients are for atoms at rest. Vzz is the tensor's principal value of largest size. A site's number counts its element's sites in the structure's order.", "Spin–orbit coupling is left out, which can move the gradients at and beside Te. In our tests it moved some heavy elements' by next to nothing, and Bi's in Bi₂Se₃ by over half."], "caution": "Some of these results are doubtful; see the notes after them.", "structure": {"cell": {"a": 6.985, "b": 11.641, "c": 5.927}, "sites": [["Ag", "4a", 0, 0, 0.25], ["Ag", "8j", 0.1836, 0.382, 0], ["Te", "8j", 0.2293, 0.6401, 0]], "relaxed_in": "r²SCAN", "starting_structure": "a calculated one from the Alexandria database"}, "values": {"sites": {"Ag1": {"Vzz_1e21_V_per_m2": -1.58, "asymmetry": 0.45, "Vzz_axis": "along a"}, "Ag2": {"Vzz_1e21_V_per_m2": -0.86, "asymmetry": 0.95, "Vzz_axis": "at 79° to its shortest bond (to Te)"}, "Te": {"Vzz_1e21_V_per_m2": -15.0, "asymmetry": 0.25}}}, "ground_state": {"method": "r²SCAN", "program": "dft", "energy_above_hull_meV_per_atom": 31, "magnetic_order": "none"}, "notes_on_the_results": {"notes": ["By Löwdin's projections, Ag1's d orbitals hold 9.86 electrons, and dxy + dx²−y² − (dxz + dyz)/2 − dz² is +0.01, with z along the axis of Vzz; Ag2's d orbitals hold 9.87 electrons, and dxy + dx²−y² − (dxz + dyz)/2 − dz² is −0.02, with z along the axis of Vzz. These counts move charge from anions to cations, so they compare only between sites with like neighbours, and to about 0.03 electron. A positive imbalance makes Vzz more positive, but uneven p orbitals, which aren't counted, often outweigh it.", "At Te, a coarser mesh of k-points may change the gradient by up to a quarter, or by 0.04 × 10²¹ V/m² where it is small.", "Where the asymmetry is near 1, Vzz's sign and axis say little."]}, "run_times": {"this_property": ["r²SCAN single point with electric field gradients, 2 runs (10 atoms): 12 s (784 k-points) and 19 s (1,944 k-points) on 16 vCPUs (AMD EPYC).", "r²SCAN single point (10 atoms, 432 k-points): 1.7 min on 4 vCPUs (Intel Xeon).", "Together these used 15 vCPU-minutes."]}}